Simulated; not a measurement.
{"formula": "Y2TaRu5Si2", "space_group": "P4/mbm", "property": "electric field gradients and quadrupole couplings", "method": {"name": "r²SCAN", "program": "dft", "known_error": "In our tests on 74 crystals, 83 quadrupole couplings of various elements lay typically 10% from the measured ones, and within 25% four times in five, though small ones can be far off."}, "notes": ["The gradients are for atoms at rest. Vzz is the tensor's principal value of largest size. A coupling is the size of eQVzz/h, for the isotope's tabulated quadrupole moment Q (Stone, IAEA, INDC(NDS)-0833, 2021). A site's number counts its element's sites in the structure's order.", "Spin–orbit coupling is left out, which can move the gradients at and beside Ta. In our tests it moved some heavy elements' by next to nothing, and Bi's in Bi₂Se₃ by over half."], "caution": "Some of these results are doubtful; see the notes after them.", "values": {"sites": {"Y": {"Vzz_1e21_V_per_m2": 9.46, "asymmetry": 0.59}, "Ta": {"Vzz_1e21_V_per_m2": -3.11, "asymmetry": 0.0, "isotope": "181Ta", "quadrupole_coupling_size_MHz": 238, "highest_NQR_line_MHz": 51.1}, "Ru1": {"Vzz_1e21_V_per_m2": 7.93, "asymmetry": 0.27, "Vzz_axis": "along c", "isotope": "101Ru", "quadrupole_coupling_size_MHz": 88.2, "highest_NQR_line_MHz": 26.1}, "Ru2": {"Vzz_1e21_V_per_m2": -3.77, "asymmetry": 0.26, "Vzz_axis": "at right angles to c", "isotope": "101Ru", "quadrupole_coupling_size_MHz": 41.9, "highest_NQR_line_MHz": 12.4}, "Si": {"Vzz_1e21_V_per_m2": 0.36, "asymmetry": 0.52}}}, "structure": {"cell": {"a": 10.025, "c": 3.21}, "sites": [["Y", "4g", 0.1737, 0.6737, 0], ["Ta", "2a", 0, 0, 0], ["Ru", "2c", 0, 0.5, 0.5], ["Ru", "8j", 0.0677, 0.2084, 0.5], ["Si", "4g", 0.3744, 0.8744, 0]], "relaxed_in": "r²SCAN", "starting_structure": "a calculated one from the Alexandria database"}, "ground_state": {"method": "r²SCAN", "program": "dft", "energy_above_hull_meV_per_atom": 0, "magnetic_order": "none"}, "notes_on_the_results": {"notes": ["By Löwdin's projections, Ru1's d orbitals hold 7.56 electrons, and dxy + dx²−y² − (dxz + dyz)/2 − dz² is +0.17, with z along the axis of Vzz; Ru2's d orbitals hold 7.47 electrons, and dxy + dx²−y² − (dxz + dyz)/2 − dz² is −0.20, with z along the axis of Vzz. These counts move charge from anions to cations, so they compare only between sites with like neighbours, and to about 0.03 electron. A positive imbalance makes Vzz more positive, but uneven p orbitals, which aren't counted, often outweigh it.", "At Y, Ta and Si, a coarser mesh of k-points may change the gradient by up to a quarter, or by 0.04 × 10²¹ V/m² where it is small."]}, "run_times": {"this_property": ["r²SCAN single point with electric field gradients, 2 runs (20 atoms): 15 s (288 k-points) and 30 s (600 k-points) on 16 vCPUs (Intel Xeon).", "r²SCAN single point (20 atoms, 288 k-points): 31 s on 16 vCPUs (Intel Xeon).", "Together these used 20 vCPU-minutes."]}}